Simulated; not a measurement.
{"formula": "Hf2CuP", "space_group": "P2_1/m", "property": "Bader charges", "method": {"name": "r²SCAN, with Bader's analysis of the density", "program": "our DFT code", "known_error": "In our tests on over 100 crystals, our DFT code's and VASP's mean charges of an element differed by 0.01 e in the median, and by about 0.3 e at most, in perchlorates, where our DFT code's match a calculation with all the electrons."}, "notes": ["A Bader charge is not an oxidation state: in a salt it's usually smaller, and in an alloy it also counts how the atoms share the space.", "Our own script averages the atoms' charges, and gives any maximum of the density on a bond between two like atoms of a non-metal or metalloid to those atoms.", "Electrons between the atoms, as in an electride, count as an atom's unless the density has a maximum there.", "The values leave out spin–orbit coupling."], "values": {"mean_charges_e": {"Hf": 1.46, "Cu": -1.22, "P": -1.7}, "mean_basin_volumes_Å3": {"Hf": 14.7, "Cu": 16.7, "P": 19.6}}, "structure": {"cell": {"a": 5.211, "b": 3.591, "c": 7.47, "beta": 110.14}, "sites": [["Hf", "2e", 0.2185, 0.25, 0.4249], ["Hf", "2e", 0.724, 0.25, 0.928], ["Cu", "2e", 0.6395, 0.25, 0.2866], ["P", "2e", 0.1378, 0.25, 0.7904]], "relaxed_in": "r²SCAN", "starting_structure": "a calculated one, made by putting other elements into a structure from the Materials Project or the Crystallography Open Database and relaxing it with the learned potential PET-OMat"}, "ground_state": {"method": "r²SCAN", "program": "our DFT code", "energy_above_hull_meV_per_atom": 0, "magnetic_order": "none"}, "run_times": {"this_property": ["Our DFT code, r²SCAN single point with Bader charges (8 atoms, 672 k-points): 19 s on 16 vCPUs (AMD EPYC)."]}}